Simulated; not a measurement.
{"formula": "Cu12Sb4S13", "space_group": "I-43m", "property": "the elastic constants, and the bulk, shear and Young's moduli, in HSE06", "method": {"name": "small strains in HSE06, starting from the crystal as relaxed in HSE06", "program": "dft", "run_in": "HSE06", "in_general": "The crystal is relaxed in HSE06, with D3 dispersion if its ground state is in HSE06+D3 or has layers, chains or molecules, and strained slightly along each independent direction, in its magnetic order. Each cell's atoms are relaxed on a coarse k-mesh, and r²SCAN's change of stress on a fine one corrects for that, except in magnetic, correlated or nearly gapless insulators. The moduli are Hill's means at 0 K. The DFT code relaxes the crystal and each strained cell's atoms, and gives the stresses. Our own scripts combine them and fit the constants."}, "values": {"bulk_modulus_in_HSE06_in_GPa": null, "shear_modulus_in_HSE06_in_GPa": null, "Young's_modulus_in_HSE06_in_GPa": null}, "structure": {"cell": {"a": 10.4}, "sites": [["Cu", "12d", 0.25, 0.5, 0], ["Cu", "12e", 0.2207, 0, 0], ["Sb", "8c", 0.2317, 0.2317, 0.2317], ["S", "2a", 0, 0, 0], ["S", "24g", 0.1173, 0.1173, 0.6367]], "relaxed_in": "HSE06", "starting_structure": "a measured one from the Crystallography Open Database"}, "notes_on_the_results": {"notes": ["There are no elastic constants in HSE06. The strained cells are first relaxed in r²SCAN, from the hybrid's structure. There a strain of about 2% moves atoms by up to 0.41 Å, too far for the stresses to be taken as linear in it. So in that functional, and at that lattice, the crystal is very soft along that motion, or unstable."]}, "run_times": {"this_calculation": ["r²SCAN relaxation in a fixed cell for the elastic constants, 3 runs (29 atoms, 7×7×7 k-mesh, spin-polarised): from 7.8 min (5 steps) to 55 min (10 steps) on 16 vCPUs, summing to 98 min."]}}